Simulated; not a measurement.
{"guest": "C", "face": "TaSi₂(10-12)", "about": "C on the face and between the atoms under it. That bears on whether it gathers at the face of a growing film of TaSi2, or is buried in it. The face was cut from the crystal with a = 4.80, c = 6.59 Å, with Si outermost.", "coverage": "1 C atom in the cell, or 1.0 on each nm²", "method": "Plane-wave PAW DFT in VASP 6.6.1, with its usual datasets at 450 eV. rev-vdW-DF2 made the structures, from the proposals of the learned potential PET-MAD. RPBE, BEEF-vdW and r²SCAN+rVV10 are single points on those, with all lengths scaled to each one's own lattice. The face is an ideal one, in a small cell with no other defect, and energies are electronic unless they say otherwise. The slab is Ta24Si52, 10.2 Å thick with its lowest 24 atoms held, in a cell of 1.02 nm² by 23.9 Å. Its k-mesh is 2×2 shifted for structures and 4×3 shifted for energies, which are extrapolated from a Gaussian smearing of 0.2 eV, and have a dipole correction. The slab's runs have no spin, and each state was tested for a magnet from one start in rev-vdW-DF2. As the clean slab relaxed, an atom moved by 0.37 Å from the ideal cut. Against rev-vdW-DF2's, lengths are +0.6% in RPBE, +0.0% in BEEF-vdW, -0.5% in r²SCAN+rVV10. A depth is measured from the surface that a ball of radius 4 Å traces as it rolls over the film's nuclei. An atom is on the face where that is negative, shallow down to 2.15 Å, and deep from there to 4.3 Å.", "search": "PET-MAD relaxed 224 starts of the atom, on the face and under it, and found 70 minima that leave the other atoms on their sites. DFT relaxed the lowest few of each zone, and also started in up to three shallow holes where PET-MAD has no minimum. A zone's state is the lowest that ended there. Any structure in which whole planes of the film had slid was set aside, even if lower, since these values are for the unfaulted film. PET-MAD then tried 96 bands between near minima, and 48 pushes of the atom. A top is the highest saddle that DFT converged on the lowest route that was found between two states, and was followed down on both sides. A route may begin at any site on the face whose depth is less than −0.8 Å, since moves along the face are taken to be easier. A lower state or route may exist, and a hop this near the face needn't have the bulk's barrier. Last, as a test, each buried state with a film atom over 0.6 Å off its clean site was shaken at random, by about 0.08 Å an atom, and relaxed again. One such shake can miss an unstable state.", "known_errors": ["Our check against measurements, mostly quoted ones, had only lone atoms in pure metals, with no halogen and only two on a lattice site. It added the interstitials' zero-point energies. For the deepest H's energy against the enthalpy of solution in the bulk, in 14 cases (H), rev-vdW-DF2 was off by a mean 0.11 eV (24% of their mean size), and by 21% in the changes between them, which met our mark. The first figure is 42% in RPBE, 52% in BEEF-vdW and 23% in r²SCAN+rVV10. For the face's state against the deepest, beside the enthalpy of segregation, in 15 cases (C, S, Si and H), rev-vdW-DF2 was off by a mean 0.29 eV (23% of their mean size), and by 56% in the changes between them, which missed our mark. The first figure is 25% in RPBE, 25% in BEEF-vdW and 30% in r²SCAN+rVV10. Those on a lattice site were off by 0.70 eV (50%) and 0.75 eV (79%), against measurements that we had marked beforehand as weak.", "For the barriers against measured ones, most of which are of diffusion in the bulk and were set beside the inner hop's, in 15 cases (C, H, N and O), rev-vdW-DF2 was off by a mean 0.24 eV (18% of their mean size), and by 34% in the changes between them, which missed our mark. The first figure is 17% in RPBE, 19% in BEEF-vdW and 19% in r²SCAN+rVV10.", "In random samples, the differences between a case's states and tops moved by a mean 0.01 eV (1% of their mean size) and at most 0.10 eV, in 174 cases, with two more k-points each way in rev-vdW-DF2. Lone atoms' formation energies then moved by a mean 0.01 eV (1% of their mean size) and at most 0.14 eV, in 171 cases. The Bader charges' grid wasn't tested.", "Our DFT code, a second code with its own datasets, differed on the energies between states and tops by a mean 0.02 eV (1% of their mean size) and at most 0.14 eV, in 122 cases, and in r²SCAN+rVV10 by a mean 0.02 eV (1% of their mean size) and at most 0.15 eV, in 122 cases. It didn't repeat the formation energies.", "On lattice sites, a larger slab moved those differences in rev-vdW-DF2 by a mean 0.11 eV (13% of their mean size) and at most 0.53 eV, in 18 cases, and the formation energies by a mean 0.09 eV (5% of their mean size) and at most 0.59 eV, in 20 cases.", "Between the atoms, a larger slab moved those differences in rev-vdW-DF2 by a mean 0.08 eV (4% of their mean size) and at most 0.37 eV, in 9 cases, and the formation energies by a mean 0.05 eV (4% of their mean size) and at most 0.20 eV, in 9 cases.", "With three times the starts, on the same potential, 1 of 119 states and 1 of 15 tops were new or over 0.05 eV lower."], "states": {"on the face": {"formation_energy_eV": {"from": "CH4 less 2 H2, in the gas", "rev-vdW-DF2": 1.87, "RPBE": 2.23, "BEEF-vdW": 1.96, "r²SCAN+rVV10": 2.09, "range": "0.36 eV, 18% of their mean size", "signs": "agree"}, "in_rev-vdW-DF2": {"depth_Å": -0.75, "height_over_the_clean_face's_outermost_atoms_Å": 0.18, "nearest_neighbours_Å": {"Si": [1.86, 1.91, 1.99], "Ta": [2.24]}, "bader_charge_e": -2.16, "largest_move_of_a_film_atom_Å": 0.48, "strain_energy_of_the_film_without_its_guests_on_the_structures_mesh_eV": 1.04, "wavenumbers_cm-1": "457 586 607", "it_and_its_neighbours_Å": "C 0.00 0.00 0.18; Si 1.50 -0.74 -0.65; Si -1.13 -1.55 0.18; Si 0.10 1.97 -0.09; Ta -1.16 0.35 -1.70"}}, "shallow": {"formation_energy_eV": {"from": "CH4 less 2 H2, in the gas", "rev-vdW-DF2": 2.31, "RPBE": 2.7, "BEEF-vdW": 2.42, "r²SCAN+rVV10": 2.54, "range": "0.39 eV, 16% of their mean size", "signs": "agree"}, "energy_over_that_on_the_face_eV": {"rev-vdW-DF2": 0.43, "RPBE": 0.48, "BEEF-vdW": 0.46, "r²SCAN+rVV10": 0.46, "range": "0.05 eV, 11% of their mean size", "signs": "agree"}, "in_rev-vdW-DF2": {"depth_Å": 0.01, "height_over_the_clean_face's_outermost_atoms_Å": -0.76, "nearest_neighbours_Å": {"Si": [1.81, 1.9, 1.98], "Ta": [2.41]}, "bader_charge_e": -2.25, "largest_move_of_a_film_atom_Å": 0.92, "strain_energy_of_the_film_without_its_guests_on_the_structures_mesh_eV": 0.96, "wavenumbers_cm-1": "336 478 805", "it_and_its_neighbours_Å": "C 0.00 0.00 -0.76; Si 0.94 1.48 -0.34; Si -1.62 -0.67 -0.03; Si 0.60 -1.80 -1.35; Ta -1.66 1.54 -1.60"}}, "deep": {"formation_energy_eV": {"from": "CH4 less 2 H2, in the gas", "rev-vdW-DF2": 4.06, "RPBE": 4.5, "BEEF-vdW": 4.3, "r²SCAN+rVV10": 4.47, "range": "0.44 eV, 10% of their mean size", "signs": "agree"}, "energy_over_that_on_the_face_eV": {"rev-vdW-DF2": 2.18, "RPBE": 2.27, "BEEF-vdW": 2.34, "r²SCAN+rVV10": 2.39, "range": "0.21 eV, 9% of their mean size", "signs": "agree"}, "in_rev-vdW-DF2": {"depth_Å": 4.26, "height_over_the_clean_face's_outermost_atoms_Å": -5.03, "nearest_neighbours_Å": {"Si": [1.79, 1.79], "Ta": [2.02, 2.33, 2.35]}, "bader_charge_e": -2.21, "largest_move_of_a_film_atom_Å": 0.36, "strain_energy_of_the_film_without_its_guests_on_the_structures_mesh_eV": 1.73, "wavenumbers_cm-1": "399 739 835", "it_and_its_neighbours_Å": "C 0.00 0.00 -5.03; Si 1.49 0.08 -6.02; Si -1.49 -0.99 -5.09; Ta 0.01 1.24 -3.44; Ta -1.14 1.24 -6.64; Ta 1.15 -1.85 -4.17"}}}, "barriers": {"rates": "By transition-state theory for one atom, at kT/h over the highest in free energy of the top and the two states, with no tunnelling or count of equivalent paths. Only that atom vibrates, harmonically and as in rev-vdW-DF2, with modes under 50 cm⁻¹ raised to that. At a top it has the two modes across its own motion.", "°C": [200, 300, 400], "from the face to the shallow state": {"route": "PET-MAD's route has 1 saddle. DFT tried the tops of 3 routes.", "inward": {"barrier_eV": {"rev-vdW-DF2": 1.03, "RPBE": 1.0, "BEEF-vdW": 1.0, "r²SCAN+rVV10": 1.05, "range": "0.05 eV, 5% of their mean size"}, "rev-vdW-DF2_zero_point_change_to_the_top_eV": -0.02, "rev-vdW-DF2_prefactor_at_300_°C_per_s": "8.6e+12", "log10_rate_constant_per_s": {"rev-vdW-DF2": [2.1, 4.0, 5.4], "RPBE": [2.4, 4.3, 5.6], "BEEF-vdW": [2.4, 4.3, 5.6], "r²SCAN+rVV10": [1.9, 3.8, 5.2], "range": [0.5, 0.5, 0.4]}}, "outward": {"barrier_eV": {"rev-vdW-DF2": 0.6, "RPBE": 0.52, "BEEF-vdW": 0.55, "r²SCAN+rVV10": 0.6, "range": "0.08 eV, 14% of their mean size"}, "rev-vdW-DF2_zero_point_change_to_the_top_eV": -0.02, "rev-vdW-DF2_prefactor_at_300_°C_per_s": "7.2e+12", "log10_rate_constant_per_s": {"rev-vdW-DF2": [6.6, 7.7, 8.5], "RPBE": [7.4, 8.4, 9.1], "BEEF-vdW": [7.2, 8.2, 8.9], "r²SCAN+rVV10": [6.6, 7.8, 8.5], "range": [0.8, 0.7, 0.6]}}, "top_in_rev-vdW-DF2": {"depth_Å": -0.51, "height_over_the_clean_face's_outermost_atoms_Å": -0.06, "nearest_neighbours_Å": {"Si": [1.76, 1.79], "Ta": [2.2]}, "bader_charge_e": -1.98, "largest_move_of_a_film_atom_Å": 1.03, "strain_energy_of_the_film_without_its_guests_on_the_structures_mesh_eV": 0.88, "wavenumbers_cm-1": "389 974", "it_and_its_neighbours_Å": "C 0.00 0.00 -0.06; Si 1.42 1.01 -0.32; Si -1.28 -1.24 0.08; Ta -1.24 1.02 -1.58"}, "minima_on_its_two_sides_in_rev-vdW-DF2": {"outer": {"is": "on the face", "depth_Å": -0.75, "eV_against_the_top_on_the_structures_mesh": -1.06}, "inner": {"is": "shallow", "depth_Å": 0.01, "eV_against_the_top_on_the_structures_mesh": -0.63}}}, "from the shallow state to the deep state": "Unknown, which doesn't show that it's high. The search with the potential found no route."}, "run_times": ["rev-vdW-DF2 single points on a crystal at several volumes in VASP (9 atoms): 716 s on 16 vCPUs (AMD EPYC).", "RPBE single points on a crystal at several volumes in VASP (9 atoms): 119 s on 16 vCPUs (AMD EPYC).", "BEEF-vdW single points on a crystal at several volumes in VASP (9 atoms): 758 s on 16 vCPUs (AMD EPYC).", "r²SCAN+rVV10 single points on a crystal at several volumes in VASP (9 atoms): 454 s on 16 vCPUs (AMD EPYC).", "a search with the learned potential PET-MAD, 5 runs (76 to 77 atoms): 17 to 5,255 s each on 16 vCPUs (AMD EPYC, Intel Xeon).", "rev-vdW-DF2 relaxation of a slab in VASP, with the learned potential PET-MAD choosing the steps, 18 runs (76 to 77 atoms): 313 to 1,384 s each on 16 vCPUs (AMD EPYC, Intel Xeon).", "rev-vdW-DF2 single point on a slab in VASP, with Bader's charges by critic2, 7 runs (76 to 77 atoms): 422 to 656 s each on 16 vCPUs (AMD EPYC).", "RPBE, BEEF-vdW and r²SCAN+rVV10 single points on a slab in VASP, 5 runs (76 to 77 atoms): 2,174 to 4,403 s each on 16 vCPUs (AMD EPYC, Intel Xeon).", "rev-vdW-DF2 test for spin in VASP (76 atoms): 762 s on 16 vCPUs (Intel Xeon).", "rev-vdW-DF2 test for spin, force constants of a guest, and single point without it in VASP, 4 runs (77 atoms): 1,379 to 2,216 s each on 16 vCPUs (AMD EPYC).", "rev-vdW-DF2 search for a saddle in VASP, with the learned potential PET-MAD choosing the steps, 7 runs (77 atoms): 880 to 1,174 s each on 16 vCPUs (AMD EPYC).", "rev-vdW-DF2 relaxations from a saddle's two sides in VASP, with the learned potential PET-MAD choosing the steps, 2 runs (77 atoms): 1,395 to 2,645 s each on 16 vCPUs (AMD EPYC).", "rev-vdW-DF2 band between two minima in VASP, with the learned potential PET-MAD choosing the steps (77 atoms): 1,796 s on 32 vCPUs (Intel Xeon).", "rev-vdW-DF2 relaxation of a molecule, and its single points in four functionals, in VASP, 2 runs (2 to 5 atoms): 132 to 153 s each on 16 vCPUs (AMD EPYC)."]}